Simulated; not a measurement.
{"material": "amorphous Zr₇₇Y₂₃ oxide", "nominal_atomic_percent": {"O": 65.34, "Y": 7.97, "Zr": 26.69}, "how_its_cells_were_made": "The learned potential PET-MAD-S 1.6 cooled 6 melts of about 100 atoms (starting temperature 3700 to 4400 K) at 97 to 290 K/ps, with its pressure corrected to DFT's, to 45% of their starting temperature, and then to 300 K in a few ps. VASP, in r²SCAN+rVV10 without spin, then relaxed each glass's atoms and volume at 0 K. Springs kept the hot anions from pairing. So fast a quench leaves more disorder than a real glass has, and the composition may really crystallise or unmix.", "cell": "Number 2 of 6. One cell's values scatter about the glass's.", "atoms_in_the_cell": {"O": 66, "Y": 8, "Zr": 27}, "structure": {"method": "A learned potential's quench, last relaxed in r²SCAN+rVV10 by our DFT code.", "cubic_cell_side_angstrom": 10.895, "positions_angstrom": {"O": [[7.98, 2.66, 4.47], [8.38, 5.43, 6.34], [0.38, 6.5, 10.87], [1.86, 9.82, 7.7], [7.22, 3.33, 9.79], [10.3, 9.46, 0.14], [6.06, 5.41, 3.59], [3.34, 5.88, 8.19], [3.54, 6.03, 0.17], [7.59, 0.7, 7.89], [3.48, 4.48, 2.57], [4.8, 9.77, 0.45], [7.0, 9.01, 7.68], [1.97, 9.03, 0.9], [10.34, 1.79, 4.93], [1.86, 2.22, 7.92], [1.19, 7.26, 7.03], [8.14, 10.49, 2.73], [7.67, 6.38, 8.88], [5.03, 1.11, 6.65], [4.08, 2.18, 8.84], [8.74, 0.88, 0.15], [4.62, 9.78, 7.98], [5.77, 6.47, 6.28], [1.47, 4.43, 6.46], [3.46, 6.58, 5.06], [5.21, 7.65, 9.94], [6.35, 5.11, 0.92], [10.19, 2.76, 7.52], [10.28, 8.99, 2.85], [5.37, 4.17, 7.97], [6.73, 2.23, 1.75], [1.09, 6.81, 2.99], [1.82, 4.31, 9.53], [7.65, 0.13, 5.26], [5.52, 2.78, 4.0], [6.89, 8.45, 5.14], [8.85, 4.35, 2.03], [1.88, 2.73, 4.16], [3.87, 3.55, 5.78], [10.27, 5.95, 8.43], [9.86, 3.51, 10.21], [5.25, 0.18, 4.18], [10.75, 4.67, 4.38], [1.33, 9.19, 4.92], [7.44, 3.01, 7.0], [10.03, 10.87, 6.97], [7.9, 8.95, 10.07], [9.07, 6.69, 3.41], [2.77, 0.06, 9.81], [4.39, 3.4, 0.39], [0.89, 4.24, 1.9], [9.44, 8.06, 5.83], [2.41, 7.99, 9.49], [3.47, 1.49, 2.49], [10.46, 8.72, 8.67], [0.18, 0.61, 9.59], [3.71, 8.04, 2.67], [0.96, 0.02, 2.38], [1.87, 2.3, 0.34], [10.11, 1.94, 2.08], [4.44, 8.99, 5.52], [2.45, 0.93, 5.89], [5.94, 0.67, 9.89], [6.79, 7.96, 2.71], [8.86, 6.69, 0.79]], "Y": [[5.52, 5.53, 9.78], [9.11, 10.59, 9.13], [10.48, 6.03, 6.07], [2.2, 5.04, 4.22], [6.14, 4.31, 5.7], [3.37, 7.86, 7.09], [8.7, 4.33, 8.37], [4.13, 1.09, 0.22]], "Zr": [[0.96, 2.46, 6.08], [9.66, 3.25, 3.59], [0.24, 9.24, 6.62], [10.58, 5.94, 1.84], [9.27, 7.42, 9.89], [8.35, 2.76, 0.51], [3.71, 8.09, 0.56], [3.31, 3.92, 7.71], [5.97, 10.14, 6.24], [7.46, 6.18, 2.23], [3.86, 1.71, 4.62], [3.25, 0.48, 7.81], [5.01, 7.53, 4.24], [1.48, 1.91, 2.31], [1.5, 8.82, 3.0], [1.37, 6.31, 9.0], [2.61, 4.37, 0.65], [0.57, 2.51, 9.5], [9.87, 10.69, 1.63], [8.49, 8.64, 3.83], [5.34, 3.83, 2.2], [7.48, 7.25, 6.81], [8.73, 1.51, 6.32], [1.23, 9.65, 9.92], [6.12, 2.13, 8.44], [6.87, 1.08, 3.53], [5.99, 9.49, 9.63]]}}, "density": {"method": "The volume that VASP's r²SCAN+rVV10 gave after the learned potential's quench.", "known_error": "It was 4% from the measured density (root mean square) in 45 oxide glasses and dense films.", "g_per_cm3": 5.43}, "thermal_conductivity": {"method": "Calculated by the harmonic theory of Allen and Feldman, in r²SCAN+rVV10 without spin, by our plane-wave PAW DFT code. That relaxed the cell's atoms again at its volume, to 0.003 eV/Å, and found its force constants by perturbation theory, at 500 eV and Γ. They were interpolated to 4×4×4 wavevectors, with the long-ranged forces of the Born charges. A mode's diffusivity sums its couplings to the others by the heat flux, and we gave that sum's delta function a Gaussian's standard deviation of 1.1 meV, which is four spacings of the lower half of the modes. The modes have Bose–Einstein statistics, and the structure is frozen at every temperature. Anharmonicity, the long free paths of sound waves, any electrons' heat and a film's interfaces are left out.", "known_error": "It usually reads low, and it failed its check on films. For about 55 bulk oxide glasses at room temperature, it gave a median 0.8 of the measured value, and 0.65 to 1.1 for eight in ten. About a quarter of those were measured as diffusivities, which we multiplied by our own heat capacities. For 19 oxide and nitride films the median was 0.8 too, but that range was 0.5 to 1.6, and it predicted the changes between one laboratory's films no better than assuming none. In–Zn and In–Ga–Zn oxides read 0.45 to 0.75, and no oxide of Hf or Zr could be checked. Other temperatures are nearly unchecked, and the cold values can be much lower still, as Si₃N₄'s was at 100 K.", "at_300_k_w_per_m_k": 1.01, "along_x_y_and_z_at_300_k_w_per_m_k": [1.02, 1.0, 1.02], "by_temperature_w_per_m_k": {"100 K": 0.493, "150 K": 0.699, "200 K": 0.844, "250 K": 0.944, "300 K": 1.01, "400 K": 1.1, "500 K": 1.15, "600 K": 1.17}}, "dielectric_response": {"method": "Perturbation theory in r²SCAN+rVV10 by our DFT code, on a shifted 2×2×2 mesh, with the ions' part from the harmonic modes at Γ. One soft mode can dominate that part in a cell.", "known_error": "These weren't themselves checked against measurements. In 356 oxide cells both constants were a median 2% above those of a method in VASP, whose static constant erred by about 25% against measured oxides. That one was 1.6 to 1.8 times too high for five of nine films with much La or Zr, and only 0.4 to 0.6 of the four highest measured constants, those of Nb₂O₅, SrTa₂O₆, LaLuO₃ and a bismuth borate.", "electronic_dielectric_constant": 4.51, "static_dielectric_constant": 22.3, "mean_born_charges_e": {"O": -2.55, "Y": 3.94, "Zr": 5.06}}, "notes_on_the_results": {"remarks": ["5 of the 6 melts showed Bragg peaks at first, and ended amorphous only when cooled again, faster."]}, "run_times": ["r²SCAN+rVV10 relaxation, perturbation theory with a field and Allen–Feldman sums in our DFT code (101 atoms): 600 s on 16 vCPUs (AMD EPYC)."]}